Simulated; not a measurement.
{"formula": "Y3MgN", "space_group": "R-3c", "property": "optical response and colour of a metal", "method": {"name": "r²SCAN", "program": "dft", "known_error": "In our tests on 21 metals, its reflectance near 633 nm missed the measured one by 4 percentage points in the median, but by 19 to 28 in copper, TiN and AuAl₂, and in an earlier test by 38 in VN."}, "notes": ["The spectrum is that of independent particles, without local fields or spin–orbit coupling. The free electrons' damping isn't calculated, but taken as 0.1 eV. The transitions between bands are smeared by 0.1 eV, and their lifetimes, which would smooth peaks and dips, are left out.", "A reflectance is a flat surface's at normal incidence, and the colour is that of its mirror reflection in daylight. They and ε are means over polarisations. The film is free-standing and has that mean ε, and the sunlight is AM1.5G. The sphere is far smaller than the wavelength, and a value for a range is a mean over photon energy. The dip is the lowest clear local minimum from 390 to 750 nm, and its place is only rough.", "The lowest plasmon is taken as the first energy at which ε₁ rises through zero with an ε₂ under 2, or under 5 if that zero is sharp. The strongest peak of energy loss can lie far higher."], "values": {"unscreened_plasma_energy_of_free_electrons_eV": 1.02, "least_unscreened_plasma_energy_over_polarisations_eV": 0.93, "polarisation_of_plasmon_and_onset": "across c", "lowest_plasmon_eV": 7.53, "interband_onset_eV": null, "reflectance_percent": {"450 nm": 47, "550 nm": 44, "633 nm": 46, "650 nm": 47}, "permittivity_at_633_nm": {"ε1": 4.2, "ε2": 16}, "dip_in_reflectance": {"wavelength_nm": 570, "reflectance_percent": 42}, "interband_ε2": {"0.5 eV": 38, "0.75 eV": 27, "1 eV": 16, "1.25 eV": 15, "1.5 eV": 13, "2 eV": 15, "3 eV": 11, "5 eV": 4.3}, "colour_CIELAB": {"L*": 72, "a*": 1, "b*": -3, "C*": 3}, "sunlight_absorbed_by_an_opaque_piece_percent": 54, "daylight_through_a_10_nm_film_percent": 31, "width_of_hyperbolic_range_eV": 0.0, "absorption_of_a_small_sphere_in_water_um2_per_um3": {"400 to 700 nm": 17, "700 to 1350 nm": 6.9}, "mean_interband_ε2_from_800_to_2500_nm": 20}, "structure": {"cell": {"a": 6.889, "c": 16.915}, "sites": [["Y", "18e", 0.479, 0, 0.25], ["Mg", "6a", 0, 0, 0.25], ["N", "6b", 0, 0, 0]], "relaxed_in": "r²SCAN", "starting_structure": "a calculated one from the Alexandria database"}, "ground_state": {"method": "r²SCAN", "program": "dft", "energy_above_hull_meV_per_atom": 0, "magnetic_order": "none"}, "notes_on_the_results": {"notes": ["The free electrons' plasma energy is 1.02 eV (1.1 across c and 0.9 along c). The plasmon is given for light polarised across c, where the crystal conducts best. That polarisation's ε₁ first rises through zero at 0.35 eV, but with an ε₂ of 49 that is too damped to count as a plasmon. The lowest zero that is sharp, or has little loss, is the plasmon at 7.53 eV. By axis, the lowest plasmons are: 7.53 eV (a zero at 0.35 eV is too damped) across c and 7.51 eV (a zero at 0.93 eV is too damped) along c.", "Up to 8 eV, the mean ε₂ of the transitions between bands has local peaks of 17 at 1.9 eV and 6.3 at 6.1 eV. For light polarised across c, the ε₂ of the transitions between bands is already over 1 at 0.3 eV, the lowest energy that is looked at, so no onset is given. A clear window, in which it stays under 1 just above the plasmon, is looked for only where the plasmon lies under 5 eV.", "Between 0.5 and 5 eV, a small sphere of it in water absorbs with its most prominent peak at 3.96 eV, where its cross-section for each volume is 86 μm² per μm³ and ε is −2.5 + 4.6i for the polarisation that absorbs most. The sphere's plasmon needs ε₁ near −3.5 and a small ε₂.", "From 0.3 eV, the lowest energy that is looked at, to 0.35 eV, ε₁ is negative for one polarisation and positive for another. But to count as hyperbolic it has to be larger in size than ε₂ in both, and no such range is 0.05 eV wide. Within that stretch it comes nearest at 0.30 eV, where ε is −5.0 + 61i across c and 36 + 48i along c."]}, "run_times": {"this_property": ["r²SCAN single point with independent-particle optics (10 atoms, 320 k-points, 96 empty bands): 20 min on 4 vCPUs (AMD EPYC)."]}}